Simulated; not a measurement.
{"formula": "Tl2ZrI2Br4", "space_group": "C2/m", "property": "relaxed structure and formation energy", "method": {"name": "r²SCAN+rVV10", "program": "our DFT code"}, "notes": ["A learned potential took the relaxation's first steps, and DFT finished it. No distortion of lower symmetry was looked for, except any that an order of spins or orbitals brings, so the crystal may be unstable against one.", "The values with spin–orbit coupling rest on a further run, with no atom moved. All the others leave it out. In our tests on six compounds, our DFT code and VASP differed by 0.01 eV per atom on average in the coupling's effect on the formation energy.", "The hull is built from a list of measured and predicted phases of these elements, in the same method. Most of those were relaxed by a learned potential and then loosely by DFT, which in a few left the potential's cell as it was.", "In our tests the cohesive energies of 22 transition metals missed by 0.4 eV per atom on average, and a compound carries its elements' errors in proportion.", "Without spin–orbit coupling, which lowers free atoms of Tl, Pb, Bi and Po, the cohesive energy is too high.", "Our list of phases has no other structure of this formula, so none was compared.", "The gap of a halide in r²SCAN+rVV10 is typically 25 to 35% too narrow, by our tests.", "With spin–orbit coupling a gap in r²SCAN+rVV10 is usually too narrow, so it needn't be nearer the real one than the gap without."], "values": {"formation_energy_eV_per_atom": -1.213, "energy_above_hull_meV_per_atom": 11, "cohesive_energy_eV_per_atom": 3.38, "band_gap_eV": 2.45, "gap_is_direct": false, "least_direct_gap_eV": 2.5, "density_g_per_cm3": 5.75, "volume_Å3_per_atom": 34.43, "magnetic_order": "none", "formation_energy_with_spin_orbit_eV_per_atom": -1.168, "band_gap_with_spin_orbit_eV": 2.31, "least_direct_gap_with_spin_orbit_eV": 2.38, "dimensions_of_bonding": 3, "is_polar": false, "nearest_neighbours_Å": {"Zr–Br": 2.62, "Zr–I": 2.88, "Tl–Br": 3.41}, "neighbours": {"Tl": "4 Br (2 at 3.41 and 2 at 3.42 Å) and 1 I at 3.51 Å [2 more I at 3.80 Å]", "Zr": "4 Br at 2.62 Å and 2 I at 2.88 Å [ZrBr₄I₂ octahedron]", "I": "1 Zr at 2.88 Å and 1 Tl at 3.51 Å (Zr–I–Tl 100°)", "Br": "1 Zr at 2.62 Å and 2 Tl at 3.41 and 3.42 Å"}, "lowest_mixture_of_other_formulas": [{"formula": "Tl2ZrBr6", "space_group": "P2_1/c", "share_of_atoms": 0.667, "formation_energy_eV_per_atom": -1.362, "structure_is_from": "Alexandria"}, {"formula": "Tl2ZrI6", "space_group": "P2_1/c", "share_of_atoms": 0.333, "formation_energy_eV_per_atom": -0.948, "structure_is_from": "Alexandria"}], "energy_above_that_mixture_meV_per_atom": 11}, "structure": {"cell": {"a": 13.564, "b": 7.373, "c": 7.467, "beta": 123.91}, "sites": [["Tl", "4i", 0.2461, 0, 0.7919], ["Zr", "2a", 0, 0, 0], ["I", "4i", 0.2511, 0, 0.3266], ["Br", "8j", 0.0332, 0.249, 0.7889]], "relaxed_in": "r²SCAN+rVV10", "before_relaxation": {"source": "a calculated one from the Alexandria database", "space_group": "C2/m", "cell": {"a": 13.628, "b": 7.615, "c": 7.981, "beta": 123.15}, "sites": [["Tl", "4i", 0.2494, 0, 0.7849], ["Zr", "2a", 0, 0, 0], ["I", "4i", 0.2425, 0, 0.3321], ["Br", "8j", 0.0491, 0.2445, 0.82]]}}, "notes_on_the_results": {"notes": ["Through its 1 I and 4 Br, Tl shares edges with 2 Tl and 1 Zr, and corners with 3 Zr. Through its 2 I and 4 Br, Zr shares edges with 2 Tl, and corners with 6 Tl.", "The formation energy is relative to hcp Tl, ω-Zr (lower in r²SCAN+rVV10 than its usual form), solid I₂ and solid Br₂.", "No moments survive from a start with parallel spins.", "The band gap is indirect, from a point near k = (0.23, 0.24, −0.25) to Γ. At their nearest, the two edges' k-points lie 0.29 Å⁻¹ apart. The least direct gap lies at a point near k = (0.2, 0.2, −0.2). Here k is in the reciprocal axes of the conventional cell."], "on_the_method": {"known_error": "On compounds with a large volume per atom in our tests, it missed measured formation enthalpies by 0.06 eV per atom and volumes by 1.7% on average. Its competing phases and elements may have used any of our builds. Put on one zero, their energies agreed within 0.13 meV per atom in nine of ten, but about one magnetic run in fifty ended in another state."}}, "run_times": {"relaxation_and_ground_state": ["The learned potential PET-MAD, first guess at the structure, which DFT may not use (9 atoms): 18 s on 4 vCPUs (AMD EPYC).", "Our DFT code, r²SCAN+rVV10 single point, 2 runs (9 atoms, 3×3×3 k-mesh): 9 s and 19 s (spin-polarised) on 4 vCPUs (Intel Xeon).", "Our DFT code, r²SCAN+rVV10 relaxation (9 atoms, 3×3×3 k-mesh, 8 steps): 40 s on 4 vCPUs (Intel Xeon).", "Our DFT code, r²SCAN+rVV10 relaxation (9 atoms, 5×5×5 k-mesh, 2 steps): 5 s on 16 vCPUs (AMD EPYC).", "Our DFT code, r²SCAN+rVV10 single point with band energies, 2 runs (9 atoms, 3×3×3 k-mesh): 7 s (bands at 49 k-points) and 12 s (bands at 85 k-points) on 16 vCPUs (Intel Xeon).", "Our DFT code, r²SCAN+rVV10 single point with band energies (9 atoms, 3×3×3 k-mesh, bands at 15 k-points): 13 s on 4 vCPUs (Intel Xeon).", "Our DFT code, r²SCAN+rVV10+SOC single point with band energies, 2 runs (9 atoms, 3×3×3 k-mesh): 17 s (bands at 14 k-points) and 21 s (with a search for the band edges over many further k-points) on 16 vCPUs (Intel Xeon).", "Together these used 23 vCPU-minutes."]}}